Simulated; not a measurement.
{"formula": "WOCl4", "space_group": "I4", "property": "the electronic and static permittivities, Born charges and optical vibrations at Γ", "method": {"name": "the dielectric response, starting from the crystal as relaxed in revPBE+D3", "program": "our DFT code", "run_in": "revPBE+D3", "as_run": ["Our DFT code calculated the response to a field and the vibrations at Γ by perturbation theory in revPBE+D3, for the relaxed crystal."], "by_quantity": ["birefringence: revPBE+D3, of the electrons alone, at long wavelengths; in size", "refractive index: revPBE+D3, of the electrons alone, at long wavelengths"], "in_general": "Perturbation theory gives the electronic permittivity and, except in most magnets, the Born charges. Where it can't take the ground state's functional, another stands in. Harmonic vibrations give the ions' part. Against measurements, r²SCAN's electronic permittivity was typically 5% off (HSE06's 2%), at worst 31% high or 66% low, and the top frequency 3%. Across 120 crystals, r²SCAN's static permittivity was typically 4% off below 20, and 21% above. Our DFT code gives the electrons' response and force constants. A repeat uses VASP. Our own scripts take slopes where runs give only forces or Berry phases, impose symmetry and sum rules, find the modes, and apply Gonze and Lee's formulas."}, "notes": ["Our DFT code calculated the response to a field and the vibrations at Γ by perturbation theory in revPBE+D3, for the relaxed crystal."], "caution": "Some of these results are doubtful; see the notes after them.", "structure": {"cell": {"a": 8.397, "c": 3.944}, "sites": [["W", "2a", 0, 0, 0], ["O", "2a", 0, 0, 0.442], ["Cl", "8c", 0.0717, 0.7377, 0.9251]], "relaxed_in": "revPBE+D3", "starting_structure": "a measured one from the Crystallography Open Database"}, "values": {"electronic_permittivity": 4.34, "static_permittivity": 6.1, "refractive_index": 2.083, "birefringence": 0.112, "lowest_optical_vibration_at_Γ_in_cm⁻¹": 87, "highest_vibration_at_Γ_without_the_longitudinal_shift_in_cm⁻¹": 801, "highest_vibration_at_Γ_with_the_longitudinal_shift_in_cm⁻¹": 892}, "notes_on_the_results": {"notes": ["Electronic permittivity ε∞, with the ions held: 4.49 in the plane of a and b and 4.03 along c, with a mean of 4.34. Well below the gap and above the vibrations, the mean gives a refractive index of 2.083, and the birefringence is 0.112, with the lower index for a field along c.", "Born charges in e, as means over directions: W +5.79, O −2.05 (principal values −5.01, −0.57 and −0.57), Cl −0.94 (principal values −2.10, −0.43 and −0.28). For a shift and a field along c they are +6.18, −5.01 and −0.29.", "Static permittivity, with the ions free and the cell held: 6.36 in the plane of a and b and 5.59 along c, with a mean of 6.10. Of the 1.76 that the ions add to the mean, 0.49 comes from the vibration at 326 cm⁻¹ (kinetic energy 68% O, 21% W and 11% Cl), 0.37 from that at 356 cm⁻¹ (71% Cl and 22% O) and 0.32 from that at 801 cm⁻¹ (94% O). The lowest vibration that adds 0.1 or more is at 144 cm⁻¹ (85% Cl and 12% W), and adds 0.31. The polar vibrations' mean frequency, weighted by what each adds and taken over inverse squares, is 236 cm⁻¹. That leaves out those under 144 cm⁻¹, which together add only 0.08.", "Optical vibrations at Γ, without the longitudinal shift, in cm⁻¹: 87*, 114, 129* (×2), 144* (×2), 162*, 217, 320, 326* (×2), 356* (×2), 388*, 801*. Those marked * are infrared-active. The lowest one's kinetic energy is 100% Cl, and the highest one's 94% O. With the field that a long polar wave brings, the highest frequency in any direction is 892 cm⁻¹."], "on_the_method": {"caveats": ["D3's coefficients change steeply with this crystal's size, which may have given it a false cell, energy, modulus or magnetic order."]}}, "run_times": {"this_calculation": ["Our DFT code, revPBE+D3 DFPT Γ-point phonons, permittivity and Born charges with their ground state (6 atoms, 160 k-points, further k-points of its own for the field's response): 9 s on 16 vCPUs (AMD EPYC)."]}}